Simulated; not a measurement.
{"series": "the passivants of one bond (at Sn42–Al124, one of the stack's own Sn–Al bonds) in a stack of amorphous Al₂O₃ on SnO(001), by the passivant", "what_changes": "the passivant", "about": "These values are gathered from the members' own records, and the series may have further members that aren't given here. A pair of members is compared in the methods that have both. The methods disagree on it if two put it in opposite orders, each by more than any stated margin, and it's otherwise too close to tell if one is within that margin. Signs are counted likewise. A percentage is null where the mean size is within the margin. Agreement between methods doesn't show that they're right.", "quantities": [{"quantity": "the binding energy against the free atoms or radicals, in eV, with the Fermi level at mid-gap in SnO", "methods_and_checks": ["Plane-wave PAW DFT, with waves that fade out about a cutoff of 510 eV and end at 561, the one k-point (¼, ¼, ¼) and 0.01 eV of Gaussian smearing. The meta-GGA r²SCAN and the screened hybrid HSE06 each relaxed all the atoms, at a fixed lattice. In this stack r²SCAN has rVV10 and HSE06 has D3(BJ), and the others have no dispersion. The learned potential PET-MAD proposed the forms. Each defect is in its lowest held charge, and a group such as OH is whole unless a note says otherwise. A layer's band edges are calculated apart, in the same functional on a k-mesh, and lined up by the potential at its inner atoms. They are the bulk material's, and lack a thin layer's confinement, though a monolayer's are those of the lone sheet. A crystal's have r²SCAN's shift from spin–orbit coupling, which nothing else has, and a glass's lie in the tails of its bands. Against 10 measured activation energies of H₂'s reaction with dangling bonds and of the H's loss, with zero-point terms, HSE06 was 0.35 eV off on average (16% of their size). That missed our marks, but beat predicting no change between like cases. The others' mean misses were: HISS 0.36 eV (17%), r²SCAN 0.39 eV (18%). At the Si and Ge of a channel, its barriers counted from H₂ in the gas were on average 0.33 eV too low (21%), and its energies to free an H atom 0.48 eV too high (18%). Some of the measured barriers count from H₂ dissolved in the oxide, which could move that first error by 0.1 eV (6%) either way. Those are all in Si, SiGe, SiC or SiO₂, and no other material's, passivant's or step's energy was checked. r²SCAN's anharmonic X–H stretches were on average 2.6% from 12 measured ones, some of them on free surfaces. That failed our check, as it did no better between like cases than predicting no change. Against 10 measured levels of dangling bonds at Si and SiC under SiO₂, HSE06 was 0.58 eV off on average (28% of the gap). That failed our check, as it did no better between like cases than predicting no change. On Si its +1/0 levels were on average 0.31 eV too low (28%), and its 0/−1 levels 0.13 eV too high (12%). On SiC those of a C adatom over a second-layer C, which may not be the measured centre, were 2.01 eV too high (62%). Against 46 measured levels of main-group defects in bulk crystals, placed in the middle of such stacks' channels, HSE06 gave a value for 43, and was 0.13 eV off on average (7% of the gap). That missed our marks, but beat predicting no change between like cases. Against 24 measured levels of transition metals placed likewise, HSE06 was 0.18 eV off on average (13% of the gap). That passed our check. Against 9 measured levels in insulators, which are less surely assigned, HSE06 gave a value for 7, and was 0.54 eV off on average (8% of the insulator's calculated gap), mostly too low. That missed our marks, but beat predicting no change between like cases. Against 36 measured valence offsets at insulators, HSE06 was 0.73 eV off on average (36% of their size), mostly too low. That missed our marks, but beat predicting no change between like cases. HSE06's isotropic hyperfine couplings were a median of 22% from 9 measured ones. That missed our marks, but beat predicting no change between like cases."], "members": [{"member": "2 F", "HSE06": 8.74, "HISS": 8.59, "r²SCAN": 9.21}, {"member": "2 H", "note": "At mid-gap HSE06 has the charge 0 when bare, and +2 with the passivant. In HSE06's charge +2 the passivant has left the defect's own atoms, and bonds to Sn46 and O200. In HSE06's charge +2 the named bond is still whole, and another has broken.", "HSE06": 4.91, "HISS": 4.86, "r²SCAN": 4.73}, {"member": "F", "note": "At mid-gap HSE06 has the charge 0 when bare, and −1 with the passivant. In HSE06's charge −1 the passivant has left the defect's own atoms, and bonds to Al114.", "HSE06": 4.34, "HISS": 4.28, "r²SCAN": 4.69}, {"member": "H", "note": "At mid-gap HSE06 has the charge 0 when bare, and +1 with the passivant. In HSE06's charge +1 the passivant has left the defect's own atoms, and bonds to O215. In HSE06's charge −1 the passivant has left the defect's own atoms, and bonds to Sn45. In HSE06's charge +1 and −1 the named bond is still whole, and another has broken.", "HSE06": 2.17, "HISS": 2.13, "r²SCAN": 2.06}], "agreement": {"margin": 0.05, "all methods": {"on_each_member's_sign": {"agree": 4, "disagree": 0}, "on_each_pair's_order": {"agree": 5, "disagree": 0, "too_close_to_tell": 1}}, "HISS against HSE06": {"on_each_member's_sign": {"agree": 4, "disagree": 0}, "on_each_pair's_order": {"agree": 6, "disagree": 0}, "mean_difference": -0.075, "mean_absolute_difference_as_percent_of_the_mean_size": 1.5, "mean_absolute_difference_in_changes_between_members_as_percent_of_their_mean_size": 1.7}, "r²SCAN against HSE06": {"on_each_member's_sign": {"agree": 4, "disagree": 0}, "on_each_pair's_order": {"agree": 5, "disagree": 0, "too_close_to_tell": 1}, "mean_difference": 0.133, "mean_absolute_difference_as_percent_of_the_mean_size": 5.5, "mean_absolute_difference_in_changes_between_members_as_percent_of_their_mean_size": 11.9}}}, {"quantity": "the energy that passivation takes up, in eV, with atoms exchanged with their elements and the Fermi level at mid-gap in SnO", "methods_and_checks": ["Plane-wave PAW DFT, with waves that fade out about a cutoff of 510 eV and end at 561, the one k-point (¼, ¼, ¼) and 0.01 eV of Gaussian smearing. The meta-GGA r²SCAN and the screened hybrid HSE06 each relaxed all the atoms, at a fixed lattice. In this stack r²SCAN has rVV10 and HSE06 has D3(BJ), and the others have no dispersion. The learned potential PET-MAD proposed the forms. Each defect is in its lowest held charge, and a group such as OH is whole unless a note says otherwise. A layer's band edges are calculated apart, in the same functional on a k-mesh, and lined up by the potential at its inner atoms. They are the bulk material's, and lack a thin layer's confinement, though a monolayer's are those of the lone sheet. A crystal's have r²SCAN's shift from spin–orbit coupling, which nothing else has, and a glass's lie in the tails of its bands. Against 10 measured activation energies of H₂'s reaction with dangling bonds and of the H's loss, with zero-point terms, HSE06 was 0.35 eV off on average (16% of their size). That missed our marks, but beat predicting no change between like cases. The others' mean misses were: HISS 0.36 eV (17%), r²SCAN 0.39 eV (18%). At the Si and Ge of a channel, its barriers counted from H₂ in the gas were on average 0.33 eV too low (21%), and its energies to free an H atom 0.48 eV too high (18%). Some of the measured barriers count from H₂ dissolved in the oxide, which could move that first error by 0.1 eV (6%) either way. Those are all in Si, SiGe, SiC or SiO₂, and no other material's, passivant's or step's energy was checked. r²SCAN's anharmonic X–H stretches were on average 2.6% from 12 measured ones, some of them on free surfaces. That failed our check, as it did no better between like cases than predicting no change. Against 10 measured levels of dangling bonds at Si and SiC under SiO₂, HSE06 was 0.58 eV off on average (28% of the gap). That failed our check, as it did no better between like cases than predicting no change. On Si its +1/0 levels were on average 0.31 eV too low (28%), and its 0/−1 levels 0.13 eV too high (12%). On SiC those of a C adatom over a second-layer C, which may not be the measured centre, were 2.01 eV too high (62%). Against 46 measured levels of main-group defects in bulk crystals, placed in the middle of such stacks' channels, HSE06 gave a value for 43, and was 0.13 eV off on average (7% of the gap). That missed our marks, but beat predicting no change between like cases. Against 24 measured levels of transition metals placed likewise, HSE06 was 0.18 eV off on average (13% of the gap). That passed our check. Against 9 measured levels in insulators, which are less surely assigned, HSE06 gave a value for 7, and was 0.54 eV off on average (8% of the insulator's calculated gap), mostly too low. That missed our marks, but beat predicting no change between like cases. Against 36 measured valence offsets at insulators, HSE06 was 0.73 eV off on average (36% of their size), mostly too low. That missed our marks, but beat predicting no change between like cases. HSE06's isotropic hyperfine couplings were a median of 22% from 9 measured ones. That missed our marks, but beat predicting no change between like cases."], "members": [{"member": "2 F", "HSE06": -7.19, "HISS": -7.3, "r²SCAN": -7.49}, {"member": "2 H", "note": "At mid-gap HSE06 has the charge 0 when bare, and +2 with the passivant. In HSE06's charge +2 the passivant has left the defect's own atoms, and bonds to Sn46 and O200. In HSE06's charge +2 the named bond is still whole, and another has broken.", "HSE06": -0.38, "HISS": -0.33, "r²SCAN": -0.06}, {"member": "F", "note": "At mid-gap HSE06 has the charge 0 when bare, and −1 with the passivant. In HSE06's charge −1 the passivant has left the defect's own atoms, and bonds to Al114.", "HSE06": -3.56, "HISS": -3.63, "r²SCAN": -3.82}, {"member": "H", "note": "At mid-gap HSE06 has the charge 0 when bare, and +1 with the passivant. In HSE06's charge +1 the passivant has left the defect's own atoms, and bonds to O215. In HSE06's charge −1 the passivant has left the defect's own atoms, and bonds to Sn45. In HSE06's charge +1 and −1 the named bond is still whole, and another has broken.", "HSE06": 0.1, "r²SCAN": 0.27}]}, {"quantity": "the level +1/−1 with the passivant, in eV over the valence edge of SnO", "methods_and_checks": ["Plane-wave PAW DFT, with waves that fade out about a cutoff of 510 eV and end at 561, the one k-point (¼, ¼, ¼) and 0.01 eV of Gaussian smearing. The meta-GGA r²SCAN and the screened hybrid HSE06 each relaxed all the atoms, at a fixed lattice. In this stack r²SCAN has rVV10 and HSE06 has D3(BJ), and the others have no dispersion. The learned potential PET-MAD proposed the forms. Each defect is in its lowest held charge, and a group such as OH is whole unless a note says otherwise. A layer's band edges are calculated apart, in the same functional on a k-mesh, and lined up by the potential at its inner atoms. They are the bulk material's, and lack a thin layer's confinement, though a monolayer's are those of the lone sheet. A crystal's have r²SCAN's shift from spin–orbit coupling, which nothing else has, and a glass's lie in the tails of its bands. Against 10 measured activation energies of H₂'s reaction with dangling bonds and of the H's loss, with zero-point terms, HSE06 was 0.35 eV off on average (16% of their size). That missed our marks, but beat predicting no change between like cases. The others' mean misses were: HISS 0.36 eV (17%), r²SCAN 0.39 eV (18%). At the Si and Ge of a channel, its barriers counted from H₂ in the gas were on average 0.33 eV too low (21%), and its energies to free an H atom 0.48 eV too high (18%). Some of the measured barriers count from H₂ dissolved in the oxide, which could move that first error by 0.1 eV (6%) either way. Those are all in Si, SiGe, SiC or SiO₂, and no other material's, passivant's or step's energy was checked. r²SCAN's anharmonic X–H stretches were on average 2.6% from 12 measured ones, some of them on free surfaces. That failed our check, as it did no better between like cases than predicting no change. Against 10 measured levels of dangling bonds at Si and SiC under SiO₂, HSE06 was 0.58 eV off on average (28% of the gap). That failed our check, as it did no better between like cases than predicting no change. On Si its +1/0 levels were on average 0.31 eV too low (28%), and its 0/−1 levels 0.13 eV too high (12%). On SiC those of a C adatom over a second-layer C, which may not be the measured centre, were 2.01 eV too high (62%). Against 46 measured levels of main-group defects in bulk crystals, placed in the middle of such stacks' channels, HSE06 gave a value for 43, and was 0.13 eV off on average (7% of the gap). That missed our marks, but beat predicting no change between like cases. Against 24 measured levels of transition metals placed likewise, HSE06 was 0.18 eV off on average (13% of the gap). That passed our check. Against 9 measured levels in insulators, which are less surely assigned, HSE06 gave a value for 7, and was 0.54 eV off on average (8% of the insulator's calculated gap), mostly too low. That missed our marks, but beat predicting no change between like cases. Against 36 measured valence offsets at insulators, HSE06 was 0.73 eV off on average (36% of their size), mostly too low. That missed our marks, but beat predicting no change between like cases. HSE06's isotropic hyperfine couplings were a median of 22% from 9 measured ones. That missed our marks, but beat predicting no change between like cases."], "members": [{"member": "F", "note": "In HSE06's charge −1 the passivant has left the defect's own atoms, and bonds to Al114.", "HSE06": -0.12, "HISS": -0.05, "TASK": -0.44, "r²SCAN": -0.41}, {"member": "H", "note": "In HSE06's charge +1 the passivant has left the defect's own atoms, and bonds to O215. In HSE06's charge −1 the passivant has left the defect's own atoms, and bonds to Sn45. In HSE06's charge +1 and −1 the named bond is still whole, and another has broken.", "HSE06": 0.57, "HISS": 0.61, "TASK": 0.22, "r²SCAN": 0.34}], "agreement": {"margin": 0.05, "HISS against HSE06": {"on_each_member's_sign": {"agree": 1, "disagree": 0, "too_close_to_tell": 1}, "on_each_pair's_order": {"agree": 1, "disagree": 0}, "mean_difference": 0.055, "mean_absolute_difference_as_percent_of_the_mean_size": 15.9, "mean_absolute_difference_in_changes_between_members_as_percent_of_their_mean_size": 4.3}, "TASK against HSE06": {"on_each_member's_sign": {"agree": 2, "disagree": 0}, "on_each_pair's_order": {"agree": 1, "disagree": 0}, "mean_difference": -0.335, "mean_absolute_difference_as_percent_of_the_mean_size": 97.1, "mean_absolute_difference_in_changes_between_members_as_percent_of_their_mean_size": 4.3}, "r²SCAN against HSE06": {"on_each_member's_sign": {"agree": 2, "disagree": 0}, "on_each_pair's_order": {"agree": 1, "disagree": 0}, "mean_difference": -0.26, "mean_absolute_difference_as_percent_of_the_mean_size": 75.4, "mean_absolute_difference_in_changes_between_members_as_percent_of_their_mean_size": 8.7}}}]}